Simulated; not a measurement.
{"formula": "SrMg2Sb2", "space_group": "P-3m1", "property": "point defect", "of": {"defect": "Mg on Sr's site"}, "method": {"name": "HSE06 supercell at one k-point, with the atoms held where r²SCAN+rVV10 left them after a search in PBEsol, and corrected for its size", "program": "VASP 6.6.1, with our DFT code for the band gap and the permittivities, and pydefect 0.10.1 for the correction"}, "notes": ["Charges from +2 to −2 were calculated, in a supercell of 50 atoms whose images lie 11.3 Å apart. There, at one mean-value k-point, away from Γ, VASP relaxed 15 defect structures with PBEsol, and then, with r²SCAN+rVV10, the best at each charge that the defect held. A relaxation stops, often at its first step in the second functional, once it is predicted to gain under 4 meV more in the first or 8 meV in the second, and that gain is counted. One that runs out of steps may have up to 50 meV left. The size correction (after Kumagai and Oba) uses a static permittivity of 13.2 to 14.6 by axis.", "An electron that might trap itself beside it wasn't sought. Only the nearest neighbours are listed, so longer bonds may be left out.", "The remaining notes are on the crystal's structure and ground state.", "The gap in r²SCAN+rVV10 is typically 20 to 30% too narrow, by our tests.", "With spin–orbit coupling a gap in r²SCAN+rVV10 is usually too narrow, so it needn't be nearer the real one than the gap without."], "values": {"host_band_gap_eV": 1.5, "stable_charges": [0], "transition_levels": []}, "structure": {"cell": {"a": 4.708, "c": 7.821}, "sites": [["Sr", "1a", 0, 0, 0], ["Mg", "2d", "1/3", "2/3", 0.3723], ["Sb", "2d", "1/3", "2/3", 0.7429]], "relaxed_in": "r²SCAN+rVV10", "starting_structure": "a measured one from the Crystallography Open Database"}, "ground_state": {"method": "r²SCAN+rVV10", "program": "our DFT code", "energy_above_hull_meV_per_atom": 0, "magnetic_order": "none"}, "notes_on_the_results": {"notes": ["VASP then ran HSE06 on one of the defect's structures and on the perfect cell, with the atoms held. Those are the states that were stable in r²SCAN or might become so, and the hybrid hasn't tested any other charge. The valence-band top is the perfect cell's highest level, moved by r²SCAN's step from its k-point to the true top, and the gap of 1.5 eV is HSE06's by our DFT code. These values leave out spin–orbit coupling, which narrows the ground state's gap by 0.21 eV.", "The defect is neutral at every Fermi level, with no level found in the gap. No positive state was found to be stable in the gap. No negative state was found to be stable in the gap.", "Counting from the valence-band top, the study from r²SCAN+rVV10's energies, in the same gap, has no level in the gap.", "At a charge of 0, it has 6 Sb at 3.24 to 3.29 Å and 6 Mg at 3.97 to 4.00 Å, where Sr had 6 Sb at 3.38 Å and 6 Mg at 3.98 Å."], "on_the_method": {"known_error": "This sort of defect wasn't checked systematically, but donors' levels deeper than 0.1 eV were 0.3 eV from measured ones on average, and anion vacancies' 0.5 eV."}}, "run_times": {"this_property": ["Our DFT code, r²SCAN single point, 2 runs (5 atoms): 5 s (75 k-points) and 7 s (288 k-points) on 4 vCPUs (AMD EPYC).", "Our DFT code, r²SCAN single point with band energies, 2 runs (5 atoms, 75 k-points): 6 s (bands at 22 k-points) and 9 s (bands at 68 k-points) on 4 vCPUs (AMD EPYC).", "Our DFT code, HSE06 single point with band energies (5 atoms, 144 k-points, bands at 1 k-point): 16 s on 16 vCPUs (AMD EPYC).", "Our DFT code, r²SCAN single point with band energies (5 atoms, 144 k-points, bands at 4 k-points): 3 s on 4 vCPUs (AMD EPYC).", "Our DFT code, r²SCAN DFPT Γ-point phonons, permittivity and Born charges with their ground state (5 atoms, 144 k-points, 405-point k-mesh for the density and further k-points of its own for the field's response): 48 s on 16 vCPUs (Intel Xeon).", "pydefect, finite-size charge corrections, 12 runs: 2 to 3 s each on 4 vCPUs (AMD EPYC), summing to 26 s.", "Its runs, timed or not, include those on the perfect crystal, and the semilocal search for the defect's structures."]}}